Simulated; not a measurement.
{"formula": "CaBPO5", "space_group": "P3_121", "property": "dielectric response", "method": {"name": "r²SCAN perturbation theory, at 0 K", "program": "dft", "known_error": "In our tests against measurements, in r²SCAN, electronic permittivities of main-group and closed-shell compounds were typically 4% too high (65 crystals)."}, "notes": ["The indices and the reflectance, at normal incidence, hold well below the gap and above the vibrations, and the polarisability is by Clausius and Mossotti's relation. A single permittivity is a mean over directions, and the single index and the reflectance follow from the mean electronic permittivity. The principal indices are listed lowest first, and the birefringence is their spread.", "Tensors have x along a and y in the plane of a and b, and a Born tensor is that of the atom at its site's listed position, with a row for each direction of the field. An element's sites are numbered in the structure's order.", "The listed frequencies are harmonic, at Γ and transverse, with each degenerate set given once, and a negative one is imaginary. Stability away from Γ wasn't calculated.", "The remaining notes are on the crystal's structure and ground state.", "The gap in r²SCAN is typically 20 to 30% too narrow, by our tests."], "values": {"static_permittivity": null, "electronic_permittivity": 2.79, "ionic_permittivity": null, "refractive_index": 1.67, "principal_refractive_indices": [1.666, 1.666, 1.677], "birefringence": 0.011, "reflectance_below_the_gap": 0.063, "electronic_polarisability_Å3_per_formula_unit": 7.59, "static_permittivity_tensor": null, "electronic_permittivity_tensor": [[2.77, 0, 0], [0, 2.77, 0], [0, 0, 2.81]], "born_charges_e": [{"site": "Ca", "mean": 2.56, "tensor": [[2.49, 0, 0], [0, 2.7, 0.05], [0, 0.25, 2.49]]}, {"site": "B", "mean": 2.53, "tensor": [[2.36, 0, 0], [0, 2.51, -0.36], [0, -0.28, 2.73]]}, {"site": "P", "mean": 3.49, "tensor": [[3.75, 0, 0], [0, 3.1, -0.19], [0, 0.03, 3.63]]}, {"site": "O1", "mean": -1.73, "tensor": [[-1.38, 0, 0], [0, -1.49, -0.53], [0, -0.54, -2.33]]}, {"site": "O2", "mean": -1.66, "tensor": [[-1.15, -0.12, -0.15], [-0.21, -2.07, -0.49], [-0.14, -0.39, -1.74]]}, {"site": "O3", "mean": -1.77, "tensor": [[-1.89, 0.56, 0.53], [0.46, -1.91, -0.3], [0.54, -0.34, -1.51]]}], "infrared_active_frequencies_cm-1": [-117, 61, 101, 118, 127, 142, 157, 182, 228, 256, 261, 279, 285, 349, 380, 408, 467, 515, 516, 551, 553, 586, 618, 652, 758, 820, 869, 897, 911, 973, 1041, 1050, 1114, 1179, 1194, 1225], "permittivity_that_each_adds": null, "other_optical_frequencies_cm-1": [137, 239, 269, 375, 419, 524, 676, 974, 1057, 1095], "highest_polar_longitudinal_frequency_cm-1": 1278}, "measured": ["Measured: highest zone-centre phonon 1230 cm⁻¹ (powder, FTIR absorption)."], "structure": {"cell": {"a": 6.623, "c": 6.723}, "sites": [["Ca", "3a", 0.3982, 0, "1/3"], ["B", "3a", 0.8977, 0, "1/3"], ["P", "3b", 0.4186, 0, "5/6"], ["O", "3b", 0.9521, 0, "5/6"], ["O", "6c", 0.1369, 0.6033, 0.3193], ["O", "6c", 0.158, 0.3503, 0.0402]], "relaxed_in": "r²SCAN", "starting_structure": "a calculated one from the Materials Project"}, "ground_state": {"method": "r²SCAN", "program": "dft", "energy_above_hull_meV_per_atom": 0, "magnetic_order": "none"}, "notes_on_the_results": {"notes": ["The static permittivity is too unsure to count as a result. A vibration at Γ is imaginary, at 117i cm⁻¹, so in r²SCAN the crystal would distort, unless zero-point motion or heat holds it. The ions' response holds only at a minimum. Moving the atoms along the vibration at 117i cm⁻¹ would lower the space group to P3_1. From the electrons and the real vibrations alone, the static permittivity would be 8.82 in the plane of a and b and 14.2 along c, with a mean of 10.6.", "The lowest optical vibration's kinetic energy is 94% O, and the highest one's 50% O, 31% B and 18% P.", "By site, the lowest vibration's kinetic energy is 76% O1 and 11% O3."]}, "run_times": {"this_property": ["r²SCAN DFPT Γ-point phonons, permittivity and Born charges with their ground state (24 atoms, 48 k-points): 3.9 min on 16 vCPUs (AMD EPYC)."]}}